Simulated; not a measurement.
{"formula": "WRu3", "space_group": "P-6m2", "property": "Bader charges", "method": {"name": "r²SCAN, with Bader's analysis of the density", "program": "our DFT code", "known_error": "In our tests on over 100 crystals, our DFT code's and VASP's mean charges of an element differed by 0.01 e in the median, and by about 0.3 e at most, in perchlorates, where our DFT code's match a calculation with all the electrons."}, "notes": ["Sites are numbered by element in the order of the structure's list, and are given only where an element's atoms differ by 0.05 e or more.", "A Bader charge is not an oxidation state: in a salt it's usually smaller, and in an alloy it also counts how the atoms share the space.", "Our own script averages the atoms' charges, and gives any maximum of the density on a bond between two like atoms of a non-metal or metalloid to those atoms.", "Electrons between the atoms, as in an electride, count as an atom's unless the density has a maximum there.", "The values leave out spin–orbit coupling."], "caution": "The crystal's structure or ground state is in some doubt; see the notes after the results.", "values": {"mean_charges_e": {"W": 0.46, "Ru": -0.15}, "charges_of_unlike_sites_e": {"Ru1": -0.02, "Ru2": -0.22}, "mean_basin_volumes_Å3": {"W": 14.0, "Ru": 14.2}}, "structure": {"cell": {"a": 2.737, "c": 8.707}, "sites": [["W", "1a", 0, 0, 0], ["Ru", "1b", 0, 0, 0.5], ["Ru", "2h", "1/3", "2/3", 0.2563]], "relaxed_in": "r²SCAN", "starting_structure": "an ordered model of a disordered alloy, made by putting other elements into a structure from the Materials Project or the Crystallography Open Database and relaxing it with the learned potential PET-OMat"}, "ground_state": {"method": "r²SCAN", "program": "our DFT code", "energy_above_hull_meV_per_atom": 131, "magnetic_order": "none"}, "notes_on_the_results": {"notes": ["The remaining notes are on the crystal's structure and ground state.", "The crystal lies 131 meV per atom above another structure of this formula, one from the Materials Project in space group P6_3/mmc."]}, "run_times": {"this_property": ["Our DFT code, r²SCAN single point with Bader charges (4 atoms, 4,608 k-points): 20 s on 4 vCPUs (AMD EPYC)."]}}